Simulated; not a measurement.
{"material": "amorphous SiO₂/largely crystalline HfO₂ with an oxide layer of 75% Ti and 25% Y", "family": "dipole layers between amorphous silica and largely crystalline hafnia", "design": {"dopant": "Ti", "codopant": "Y", "share": 25}, "added_cations_1e14_per_cm2": {"Ti": 5.44, "Y": 1.81}, "method": "Learned potentials made this structure. NEP89 quenched the two films, and PET-MAD relaxed them, and then, with every mass set to 25 u, melted the middle of the stack at 5000 K, held it at 3200 K for 4.5 ps, cooled it to 1400 K in 9 ps and then to 100 K, and relaxed it. r²SCAN at 500 eV (PAW, Γ point, dipole correction) then relaxed it for up to 12 steps, towards 0.12 eV/Å. Atoms tagged 0 stayed where the potentials put them, and those tagged 2 moved as one body. The undoped stacks' and crystalline oxides' values were calculated beforehand in the DFT code, with the same PAW files. A threshold shift is the vacuum step of a blank, which is the same stack with a layer of HfO₂, less this stack's.", "check_against_measurements": "This method missed its check: for six elements, differences between mean shifts were 0.32 V off, where 0.25 was allowed and predicting no change gives 0.44. That supports a large change's direction, and not its size. The other quantities are unchecked. Measured with Ti alone, in other stacks: about +0.25 V for 1 nm of its oxide (Maeng et al., Applied Physics Letters 96, 082905, 2010). Measured with Y alone, in other stacks: −0.14 V for 0.1 nm of its oxide, and −0.22 V for 0.7 nm (Zheng et al., IEEE Transactions on Electron Devices, 2022).", "limits": "There is no silicon channel, gate metal or fixed charge, and the layer was put at the interface by hand. The potentials have no explicit long-range electrostatics. PET-MAD's energies favour large dipoles more than r²SCAN's do, so it probably exaggerates differences between layers. The slab's free faces can set its gap. The melt's height is fixed by an assumed volume for each oxide, which the added thickness mostly repeats.", "note": "This is one small glass. Its step scatters from glass to glass by 0.6 to 1.2 V, depending on the layer, so only the mean of many is a prediction. A state's shares are as the DFT code divides it among the atoms, and another division would give other shares.", "zero_of_the_shifts": "The blank only adds HfO₂ to HfO₂, which should shift nothing, yet its vacuum step lies 0.26 ± 0.05 V from that of the stack with no layer, for an unknown cause. So the zero of these shifts is unsure by about that much, and those from the blank were mostly more negative than the measured ones. This layer's mean shift is negative from the blank and positive from the stack with no layer, so the calculation doesn't show which way it moves a threshold.", "threshold_shift_of_all_cells_V": {"mean": -0.105, "standard_error": 0.063, "cells": 127, "mean_from_the_stack_with_no_layer": 0.158}, "r2SCAN": {"vacuum_step_hafnia_less_silica_eV": -0.866, "slab_gap_eV": 2.287, "highest_filled_state_shares": {"O": 0.94, "Si": 0.0, "Hf": 0.05, "Y": 0.0, "Ti": 0.0}, "lowest_empty_state_shares": {"O": 0.19, "Si": 0.02, "Hf": 0.0, "Y": 0.0, "Ti": 0.79}, "threshold_shift_V": -0.485, "largest_force_left_eV_per_angstrom": 0.105, "dopants": {"Ti": {"effective_coordination_number": 4.31, "oxygen_bond_angstrom": 1.877, "share_of_its_oxygens_on_Si": 0.44, "share_of_its_oxygens_on_Hf": 0.56}, "Y": {"effective_coordination_number": 5.1, "oxygen_bond_angstrom": 2.237, "share_of_its_oxygens_on_Si": 0.33, "share_of_its_oxygens_on_Hf": 0.56}}, "Si_O_Si_bridges": 41, "oxygens_on_one_Si": 14, "O_O_bonds": 0}, "structure_from_the_learned_potentials": {"cell_angstrom": [10.5, 10.5, 29.0], "elements": "O O O O Si O O Si O Si O Si O O O O O Si Si O O Si Si Si O Si O O O Si O O O Si Si O O O Si O Si O O Si O Si O O Si O O O O O Si O O O O O O Si O Si Si O O O Si O O Si O O Hf O O O O O Hf O Hf Hf O O O Hf Hf O Hf Hf O O Hf Hf O O O O O O O O O Hf O O Hf Hf O O O O O O O Hf O O O Hf Hf Hf O Hf Hf O O O Hf O O O Hf O O O Hf O Hf O Hf O O O O O O O O Y O O Ti Ti O Ti O O Ti Ti O Y O Ti O", "tags": "11101010110011101010101001111111010100000111000000000001100111001111000111221212221211212222211111112212122121221211212111211122221221122111212211111111111111111111111", "positions_angstrom": [[0.304, 8.674, 9.949], [7.426, 7.634, 10.021], [9.865, 2.682, 11.833], [5.884, 2.443, 5.604], [0.265, 1.361, 11.477], [0.564, 1.267, 5.519], [7.451, 2.238, 12.575], [8.22, 1.629, 8.404], [9.124, 6.096, 9.384], [3.175, 5.889, 10.324], [4.979, 0.571, 7.369], [3.121, 4.092, 7.786], [2.381, 8.973, 17.88], [1.838, 6.651, 9.768], [3.472, 8.514, 13.342], [8.508, 2.124, 5.364], [9.94, 10.399, 11.623], [9.2, 8.319, 5.981], [1.585, 8.13, 9.114], [8.0, 7.351, 5.375], [5.586, 0.981, 9.905], [5.835, 0.018, 8.622], [8.813, 7.367, 13.715], [1.862, 1.843, 8.881], [3.276, 1.653, 5.735], [4.322, 8.018, 9.074], [8.252, 2.124, 9.943], [3.395, 4.733, 9.241], [1.149, 8.499, 12.465], [1.949, 8.132, 13.811], [7.991, 4.519, 11.302], [2.995, 8.913, 9.373], [7.012, 6.582, 7.652], [10.423, 8.864, 11.52], [3.934, 6.487, 6.273], [5.624, 9.601, 13.882], [9.583, 1.3, 7.6], [5.411, 6.386, 5.579], [4.66, 1.943, 6.553], [0.157, 7.94, 5.332], [6.974, 6.236, 6.051], [5.624, 2.196, 14.569], [3.152, 1.788, 9.866], [8.315, 2.899, 11.387], [1.915, 0.639, 7.789], [9.534, 1.0, 5.997], [1.792, 3.168, 7.918], [2.84, 7.321, 5.414], [8.152, 7.243, 8.612], [7.395, 0.229, 8.216], [2.162, 9.77, 5.528], [4.149, 7.168, 7.715], [7.429, 4.682, 5.732], [3.195, 5.057, 6.498], [1.643, 8.293, 5.911], [4.535, 2.345, 12.072], [4.438, 6.934, 10.273], [9.048, 9.944, 5.73], [7.467, 2.858, 7.646], [9.388, 7.566, 12.026], [3.108, 5.346, 11.84], [4.313, 1.282, 10.86], [4.41, 3.12, 7.643], [1.981, 0.748, 6.144], [4.302, 2.246, 13.695], [0.642, 1.572, 9.899], [5.575, 8.979, 8.895], [1.433, 1.38, 12.542], [7.337, 3.072, 6.038], [9.196, 7.953, 7.584], [1.437, 8.235, 7.508], [4.187, 9.953, 13.17], [6.028, 1.005, 17.964], [4.056, 3.435, 19.97], [2.214, 0.575, 23.24], [0.462, 6.973, 23.665], [8.782, 6.119, 17.462], [2.218, 9.821, 21.656], [7.865, 3.598, 15.287], [5.715, 9.829, 21.653], [9.213, 0.576, 23.238], [5.715, 7.302, 21.854], [9.27, 10.071, 19.449], [5.714, 0.578, 23.237], [5.716, 8.97, 17.976], [8.864, 8.992, 17.802], [5.714, 2.052, 21.847], [5.744, 4.897, 19.546], [7.466, 8.415, 22.136], [7.465, 4.533, 23.61], [5.714, 5.828, 23.241], [0.466, 3.161, 22.138], [3.966, 4.532, 23.613], [0.49, 5.882, 19.558], [7.426, 7.482, 18.155], [0.339, 2.377, 17.951], [2.597, 6.005, 17.807], [4.055, 8.85, 15.897], [5.662, 6.357, 18.004], [3.559, 0.747, 13.992], [0.464, 4.531, 23.61], [9.215, 7.297, 21.844], [9.05, 1.144, 17.922], [7.468, 6.975, 23.663], [7.437, 8.713, 19.94], [7.465, 3.165, 22.136], [2.214, 7.294, 21.85], [0.422, 8.846, 20.048], [3.963, 8.413, 22.14], [9.29, 4.957, 19.521], [7.465, 9.783, 23.611], [0.463, 9.78, 23.607], [5.872, 3.436, 18.094], [2.215, 2.044, 21.849], [9.451, 1.475, 14.528], [9.032, 3.589, 17.97], [3.962, 6.974, 23.668], [9.226, 4.781, 16.015], [9.216, 2.047, 21.849], [7.522, 6.034, 19.701], [7.486, 3.422, 20.019], [2.205, 4.83, 19.4], [3.964, 3.164, 22.138], [3.915, 7.325, 18.339], [3.97, 5.97, 19.882], [5.632, 10.192, 16.279], [2.214, 5.824, 23.242], [5.714, 4.58, 21.655], [3.964, 1.724, 23.664], [3.966, 9.782, 23.614], [4.176, 2.243, 18.265], [7.463, 1.726, 23.662], [9.212, 9.824, 21.653], [7.347, 0.466, 15.59], [5.771, 10.148, 19.608], [9.215, 4.574, 21.652], [0.464, 1.722, 23.668], [2.329, 3.101, 18.043], [2.115, 9.935, 19.638], [0.382, 3.369, 19.835], [9.214, 5.827, 23.236], [7.237, 7.147, 13.278], [0.465, 8.41, 22.136], [2.217, 4.573, 21.657], [3.855, 0.791, 16.694], [6.665, 8.006, 15.862], [7.534, 0.806, 19.876], [1.057, 0.832, 16.401], [4.135, 10.338, 11.612], [3.209, 3.436, 14.114], [3.9, 0.7, 19.532], [1.044, 2.101, 14.552], [0.666, 0.725, 19.196], [1.464, 9.087, 15.019], [2.592, 9.893, 16.323], [5.814, 7.714, 14.371], [1.985, 6.533, 14.131], [7.615, 2.027, 14.426], [4.757, 6.132, 14.215], [9.209, 8.723, 14.388], [8.302, 6.283, 10.953], [3.286, 5.337, 13.651], [0.33, 3.601, 16.095], [9.431, 10.196, 15.9], [3.96, 8.663, 19.992], [7.515, 2.215, 18.575], [9.376, 6.03, 14.409]]}, "structure_after_r2SCAN": {"cell_angstrom": [10.5, 10.5, 29.0], "elements": "O O O O Si O O Si O Si O Si O O O O O Si Si O O Si Si Si O Si O O O Si O O O Si Si O O O Si O Si O O Si O Si O O Si O O O O O Si O O O O O O Si O Si Si O O O Si O O Si O O Hf O O O O O Hf O Hf Hf O O O Hf Hf O Hf Hf O O Hf Hf O O O O O O O O O Hf O O Hf Hf O O O O O O O Hf O O O Hf Hf Hf O Hf Hf O O O Hf O O O Hf O O O Hf O Hf O Hf O O O O O O O O Y O O Ti Ti O Ti O O Ti Ti O Y O Ti O", "tags": "11101010110011101010101001111111010100000111000000000001100111001111000111221212221211212222211111112212122121221211212111211122221221122111212211111111111111111111111", "positions_angstrom": [[0.343, 8.798, 9.885], [7.405, 7.671, 9.998], [9.901, 2.777, 11.768], [5.884, 2.443, 5.604], [0.291, 1.438, 11.435], [0.564, 1.267, 5.519], [7.472, 2.292, 12.507], [8.22, 1.629, 8.404], [9.1, 6.128, 9.41], [3.167, 5.91, 10.317], [4.979, 0.571, 7.369], [3.121, 4.092, 7.786], [2.5, 9.316, 17.609], [1.831, 6.7, 9.795], [3.565, 8.503, 13.274], [8.508, 2.124, 5.364], [10.0, 10.478, 11.631], [9.2, 8.319, 5.981], [1.608, 8.169, 9.103], [8.0, 7.351, 5.375], [5.596, 0.998, 9.89], [5.835, 0.018, 8.622], [8.838, 7.516, 13.522], [1.862, 1.843, 8.881], [3.276, 1.653, 5.735], [4.334, 8.022, 9.064], [8.272, 2.14, 9.929], [3.377, 4.758, 9.23], [1.248, 8.54, 12.358], [2.017, 8.165, 13.721], [7.961, 4.566, 11.26], [3.022, 8.938, 9.348], [7.012, 6.582, 7.652], [10.492, 8.95, 11.459], [3.934, 6.487, 6.273], [5.729, 9.7, 13.656], [9.583, 1.3, 7.6], [5.411, 6.386, 5.579], [4.66, 1.943, 6.553], [0.157, 7.94, 5.332], [6.974, 6.236, 6.051], [5.681, 2.015, 14.59], [3.154, 1.839, 9.856], [8.342, 2.968, 11.333], [1.915, 0.639, 7.789], [9.534, 1.0, 5.997], [1.792, 3.168, 7.918], [2.84, 7.321, 5.414], [8.152, 7.243, 8.612], [7.395, 0.229, 8.216], [2.162, 9.77, 5.528], [4.149, 7.168, 7.715], [7.429, 4.682, 5.732], [3.195, 5.057, 6.498], [1.643, 8.293, 5.911], [4.618, 2.318, 12.058], [4.438, 6.944, 10.27], [9.048, 9.944, 5.73], [7.467, 2.858, 7.646], [9.458, 7.676, 11.885], [3.112, 5.331, 11.823], [4.314, 1.301, 10.82], [4.41, 3.12, 7.643], [1.981, 0.748, 6.144], [4.385, 2.219, 13.669], [0.62, 1.591, 9.852], [5.585, 8.982, 8.889], [1.53, 1.508, 12.414], [7.337, 3.072, 6.038], [9.196, 7.953, 7.584], [1.437, 8.235, 7.508], [4.236, 9.952, 13.048], [6.176, 1.426, 17.607], [4.225, 3.881, 19.633], [2.416, 1.021, 22.906], [0.664, 7.42, 23.33], [8.951, 6.411, 17.174], [2.42, 10.268, 21.322], [7.925, 3.677, 15.206], [5.917, 10.275, 21.318], [9.415, 1.022, 22.904], [5.916, 7.748, 21.519], [9.469, 10.442, 19.142], [5.916, 1.025, 22.903], [6.014, 9.379, 17.598], [9.142, 9.277, 17.534], [5.916, 2.498, 21.513], [5.916, 5.324, 19.224], [7.667, 8.862, 21.802], [7.667, 4.979, 23.275], [5.916, 6.274, 22.907], [0.668, 3.607, 21.804], [4.168, 4.978, 23.279], [0.684, 6.29, 19.201], [7.626, 7.844, 17.848], [0.515, 2.757, 17.718], [2.832, 6.385, 17.419], [4.266, 9.113, 15.752], [5.852, 6.749, 17.702], [3.597, 0.723, 13.92], [0.666, 4.977, 23.275], [9.417, 7.743, 21.509], [9.254, 1.483, 17.622], [7.669, 7.422, 23.329], [7.645, 9.147, 19.616], [7.667, 3.612, 21.801], [2.416, 7.74, 21.516], [0.632, 9.278, 19.728], [4.165, 8.86, 21.806], [9.473, 5.379, 19.202], [7.667, 10.229, 23.277], [0.665, 10.227, 23.273], [6.043, 3.85, 17.789], [2.416, 2.49, 21.514], [9.604, 1.659, 14.318], [9.212, 3.927, 17.711], [4.164, 7.42, 23.334], [9.274, 4.979, 15.793], [9.418, 2.493, 21.515], [7.709, 6.464, 19.411], [7.669, 3.851, 19.688], [2.407, 5.266, 19.046], [4.166, 3.611, 21.804], [4.106, 7.746, 17.958], [4.131, 6.418, 19.54], [5.71, 10.657, 15.927], [2.416, 6.271, 22.908], [5.916, 5.026, 21.32], [4.166, 2.17, 23.33], [4.168, 10.229, 23.279], [4.346, 2.661, 17.97], [7.665, 2.172, 23.328], [9.414, 10.271, 21.319], [7.596, 0.524, 15.383], [5.958, 10.535, 19.252], [9.417, 5.02, 21.318], [0.666, 2.168, 23.333], [2.498, 3.494, 17.704], [2.34, 10.363, 19.325], [0.574, 3.786, 19.522], [9.416, 6.273, 22.902], [7.294, 7.253, 12.974], [0.667, 8.857, 21.801], [2.419, 5.019, 21.323], [3.904, 1.106, 16.512], [6.887, 7.949, 15.562], [7.696, 1.228, 19.544], [1.233, 1.058, 16.092], [4.053, 10.349, 11.513], [3.374, 3.457, 14.09], [4.104, 1.139, 19.248], [1.169, 2.378, 14.348], [0.885, 1.14, 18.904], [1.547, 9.167, 14.891], [2.716, 10.192, 16.053], [5.909, 7.807, 14.186], [2.052, 6.572, 14.067], [7.82, 2.098, 14.322], [4.864, 6.179, 14.08], [9.278, 8.854, 14.184], [8.256, 6.354, 10.983], [3.379, 5.388, 13.622], [0.431, 3.884, 15.798], [9.708, 10.334, 15.658], [4.198, 9.108, 19.624], [7.692, 2.597, 18.266], [9.378, 6.139, 14.139]]}, "run_times": ["melt and quench of 2 cells with the learned potential PET-MAD, 64 runs (167 atoms): 3,027 to 7,310 s each on 4 vCPUs (AMD EPYC, Intel Xeon).", "r²SCAN relaxation, 128 runs (167 atoms): 113 to 884 s each on 16 vCPUs (AMD EPYC, Intel Xeon).", "HSE06 single point, 4 runs (167 atoms): 478 to 940 s each on 16 vCPUs (AMD EPYC, Intel Xeon)."]}